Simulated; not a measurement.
{"formula": "Na2Zn2Si2O7", "space_group": "Ama2", "property": "surface energy and band edges", "of": {"face": "(0 1 1)", "terminations": ["Na, with Na at 0.32 Å beneath it as cut", "2 Na, with 2 O at 0.51 Å beneath it as cut"]}, "method": {"name": "r²SCAN on a slab", "program": "dft"}, "notes": ["The cut isn't flat, but goes round some atoms.", "The cut breaks 20.9 Na–O (2.42 to 2.87 Å) and 5.6 Zn–O (1.95 to 1.97 Å) bonds per nm², for the two new faces together.", "The slab's two sides differ, so its energy and stress are their means, and any pair of numbers is in the order of the terminations.", "The slab is bare and stoichiometric. A learned potential (PET-OMat) chose its cut and starting positions, from which r²SCAN relaxed it, with its middle held.", "The remaining notes are on the crystal's structure and ground state.", "The gap in r²SCAN is typically 20 to 30% too narrow, by our tests."], "caution": "Some of these results are doubtful; see the notes after them.", "values": {"mean_surface_energy_J_per_m2": null, "ionisation_energy_eV": null, "electron_affinity_eV": null}, "structure": {"cell": {"a": 13.634, "b": 9.2, "c": 5.089}, "sites": [["Na", "4a", 0, 0, 0], ["Na", "4b", 0.25, 0.0361, 0.0139], ["Zn", "8c", 0.0801, 0.2141, 0.5474], ["Si", "8c", 0.1403, 0.3787, 0.0407], ["O", "4b", 0.25, 0.312, 0.1173], ["O", "8c", 0.0625, 0.2636, 0.1735], ["O", "8c", 0.1271, 0.3875, 0.7266], ["O", "8c", 0.1285, 0.036, 0.6785]], "relaxed_in": "r²SCAN", "starting_structure": "a calculated one from the Materials Project", "slab": {"atoms": 78, "thickness_A": 13.4, "surface_cell": {"a": 5.26, "b": 13.63, "gamma": 90.0}}}, "ground_state": {"method": "r²SCAN", "program": "dft", "energy_above_hull_meV_per_atom": 0, "magnetic_order": "none"}, "notes_on_the_results": {"notes": ["More than 3.5 Å below the face, neighbouring atoms move 0.5 Å against each other as the slab relaxes, so it may no longer be a piece of this crystal. So its figures are unreliable, and none is given as a value."], "on_the_method": {"known_error": "None applies, since it gives no value."}}, "run_times": {"this_property": ["The learned potential PET-OMat, first guess at the structure, which DFT may not use (26 atoms): 14 s on 4 vCPUs (AMD EPYC).", "The learned potential PET-OMat, screening and relaxations of candidate slabs, 4 runs: from 5.0 min (at most 128 atoms, 1 face) to 14 min (at most 128 atoms, 11 faces) on 16 vCPUs (AMD EPYC), summing to 32 min.", "r²SCAN relaxation in a fixed cell, 5 runs (8 k-points, cell with vacuum): from 17 s (52 atoms, 5 steps) to 2.0 min (78 atoms, 15 steps) on 16 vCPUs (AMD EPYC), summing to 5.8 min.", "r²SCAN single point, 7 runs: from 17 s (52 atoms, 24 k-points) to 90 s (130 atoms, 8 k-points, cell with vacuum) on 16 vCPUs (AMD EPYC), summing to 5.1 min.", "r²SCAN single point, 3 runs: from 22 s (26 atoms, 48 k-points) to 30 s (52 atoms, 6 k-points, cell with vacuum) on 4 vCPUs (AMD EPYC), summing to 77 s.", "r²SCAN single point with band energies, 2 runs (cell with vacuum): 1.7 min (104 atoms, 12 k-points, bands at 18 k-points) and 2.8 min (130 atoms, 8 k-points, bands at 22 k-points) on 16 vCPUs (AMD EPYC).", "r²SCAN single point with band energies, 2 runs (26 atoms, bands at 1 k-point): 12 s (24 k-points) and 12 s (32 k-points) on 4 vCPUs (AMD EPYC).", "HSE06 single point with band energies (26 atoms, 24 k-points, bands at 1 k-point): 22 s on 16 vCPUs (AMD EPYC).", "HSE06 single point (52 atoms, 6 k-points, cell with vacuum): 65 s on 16 vCPUs (AMD EPYC).", "Together these used 13 vCPU-hours.", "These runs were for 3 cuts of its faces together."]}}